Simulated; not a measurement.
{"formula": "PbMo3(BO3)4", "space_group": "C2", "property": "refractive index and optical absorption", "method": {"name": "r²SCAN+U by independent particles, moved to HSE06's gap, without excitons, local fields, phonons or spin–orbit coupling", "program": "dft", "known_error": "We have no test on magnets, and in our tests on 54 other crystals with direct gaps over 1.2 eV, it missed the refractive index measured below the gap by 3% on average."}, "notes": ["In a magnet one shift for all transitions is crude, and those within an ion's own shell, which colour many such crystals, are missing. With Pb, spin–orbit coupling could lower the edge by anything from almost nothing to about 1.2 eV, and no value from this spectrum is corrected for that. If p, d or f levels of Pb form a band edge, spin–orbit coupling mixes them, which can brighten a weak or forbidden transition, though not one that parity forbids, and can shrink the spread between polarisations.", "Spin–orbit coupling, which is left out, may change the gap and this spectrum.", "The onsets share the error of HSE06's gap. In our one test on a magnet of a 4d or 5d metal HSE06's gap was about 2 eV wider than the measured one, and in 44 magnetic insulators of 3d metals it missed by 0.7 eV on average.", "The remaining notes are on the crystal's structure and ground state.", "The gap in r²SCAN+U may be too narrow, but a U on Mo or W can also open a gap in a crystal that is really a metal.", "r²SCAN+U can choose the wrong magnetic order, or give one to a crystal that really has none.", "With a U, an order of the d orbitals can distort a crystal far more than it really does."], "caution": "Some of these results are doubtful; see the notes after them.", "structure": {"cell": {"a": 7.797, "b": 9.812, "c": 6.327, "beta": 111.86}, "sites": [["Pb", "2a", 0, 0, 0], ["Mo", "2a", 0, 0.4415, 0], ["Mo", "4c", 0.2239, 0.7751, 0.5555], ["B", "2b", 0, 0.0556, 0.5], ["B", "2b", 0, 0.4981, 0.5], ["B", "4c", 0.2202, 0.7208, 0.0613], ["O", "2b", 0, 0.6373, 0.5], ["O", "2b", 0, 0.9143, 0.5], ["O", "4c", 0.0633, 0.4274, 0.3544], ["O", "4c", 0.0816, 0.1208, 0.3721], ["O", "4c", 0.1726, 0.7926, 0.2114], ["O", "4c", 0.1881, 0.5833, 0.0216], ["O", "4c", 0.1992, 0.2909, 0.0731]], "relaxed_in": "r²SCAN+U (U = 2.7 eV on Mo)", "starting_structure": "a calculated one from the Alexandria database"}, "values": {"refractive_index_at_long_wavelengths": 2.11, "electronic_permittivity": 4.46, "refractive_index_at_589_nm": 2.09, "refractive_index_at_589_nm_by_polarisation": {"at 46° from c": 2.02, "along b": 2.12, "at 24° from a": 2.14}, "birefringence_at_long_wavelengths": 0.115, "birefringence_at_589_nm": 0.122, "abbe_number": null, "onset_of_direct_absorption_at_1_per_μm_eV": 1.09, "onset_above_band_gap_eV": 0.03, "onset_of_direct_absorption_at_10_per_μm_eV": 4.41, "direct_absorption_at_589_nm_per_μm": 0.23, "efficiency_of_an_ideal_solar_cell_0.5_μm_thick_by_direct_absorption_percent": 22.2}, "ground_state": {"method": "r²SCAN+U", "program": "dft", "energy_above_hull_meV_per_atom": 53, "magnetic_order": "antiferromagnetic"}, "notes_on_the_results": {"notes": ["Every transition is moved up by 0.11 eV, which makes the least direct gap 1.08 eV, as in HSE06. That is also its band gap, to within 0.02 eV.", "The transition across r²SCAN+U's least direct gap is weak: its Kane energy 2|p|²/m is 0.03 eV, as a mean over polarisations. No transition at that point up to 3.0 eV higher has a mean Kane energy of 1 eV.", "Some polarisation reaches 1 per μm at 1.08 eV, and at 1.25 eV all of them do, a spread of 0.18 eV. The first polarisation lies nearly perpendicular to the bc plane and the last at 22° from c, 59° apart.", "Up to 8 eV, the mean ε₂, smoothed by 0.1 eV, has peaks of 0.82 at 1.4 eV, 0.43 at 2.5 eV and 0.95 at 3.6 eV.", "Light of 589 nm lies above the direct gap, so the index there is the real part of a complex one, which we haven't tested and which can change fast with the wavelength. The mean index doesn't rise from 656 nm to 486, where it is 2.13 and 2.08, so it has no Abbe number.", "Sunlight (AM1.5G) offers 45.0 mA/cm² above the band gap of 1.07 eV, of which a film 500 nm thick on a mirror, with no reflection at its front, absorbs 31.5. With only the radiative loss of a perfect absorber with that gap, a film's efficiency would be 22.2%.", "HSE06 can hold up moments and open a false gap in a compound of a 4d or 5d metal that is really a metal, as many ruthenates and molybdates are.", "The remaining notes are on the crystal's structure and ground state.", "The crystal's relaxation began in space group R32 with 20 atoms in the primitive cell, and didn't keep that symmetry.", "Against the structure on which the magnetic orders were first compared, the lowest one's relaxation shifts atoms by up to 0.10 Å.", "A U works against bonds between atoms of Mo or W, and favours moments in their place. In this crystal, atoms of Mo or W have moments, and their polyhedra share edges or faces. Not all such neighbours really bond. But if these do, their moments, their couplings and the gap may be false, and a form with shorter bonds may be more stable. An oxide may also seem much more stable than it is: of 36 with such moments, the U lowered the energy above the hull in 28, and by over 100 meV per atom in 11."]}, "run_times": {"this_property": ["HSE06 single point with band energies, 2 runs (40 atoms, 18 k-points, bands at 9 k-points, spin-polarised): 1.7 to 4.7 min each on 16 vCPUs.", "PBEsol+U single point, 2 runs (40 atoms, 9 k-points, spin-polarised): 24 to 29 s each on 4 vCPUs (Intel Xeon).", "PBEsol+U search for the lowest filling of the orbitals (40 atoms, 9 k-points, spin-polarised, light settings): 3.6 min on 4 vCPUs (Intel Xeon).", "r²SCAN+U single point with independent-particle optics (40 atoms, 108 k-points, 274 bands, k·p interpolation between the k-points, spin-polarised): 4.9 min on 16 vCPUs (Intel Xeon).", "r²SCAN+U single point with independent-particle optics (40 atoms, 108 k-points, 1 k-point for the optics, 79 empty bands, spin-polarised): 3.3 min on 16 vCPUs (Intel Xeon).", "Together these used 4.2 vCPU-hours."]}}